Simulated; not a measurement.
{"formula": "GdNi2O4", "space_group": "Fd-3m", "property": "Bader charges", "method": {"name": "r²SCAN+U (U = 2.4 eV on Ni), with Bader's analysis of the density", "program": "our DFT code", "known_error": "In our tests on over 100 crystals, our DFT code's and VASP's mean charges of an element differed by 0.01 e in the median, and by about 0.3 e at most, in perchlorates, where our DFT code's match a calculation with all the electrons."}, "notes": ["A Bader charge is not an oxidation state: in a salt it's usually smaller, and in an alloy it also counts how the atoms share the space.", "Our own script averages the atoms' charges, and gives any maximum of the density on a bond between two like atoms of a non-metal or metalloid to those atoms.", "Electrons between the atoms, as in an electride, count as an atom's unless the density has a maximum there.", "The remaining notes are on the crystal's structure and ground state.", "r²SCAN+U can choose the wrong magnetic order, or give one to a crystal that really has none."], "caution": "The crystal's structure or ground state is in some doubt; see the notes after the results.", "structure": {"origin_choice": 2, "cell": {"a": 8.724}, "sites": [["Gd", "8a", 0.125, 0.125, 0.125], ["Ni", "16d", 0.5, 0.5, 0.5], ["O", "32e", 0.2673, 0.2673, 0.2673]], "relaxed_in": "r²SCAN+U (U = 2.4 eV on Ni)", "starting_structure": "a calculated one from the Open Quantum Materials Database"}, "values": {"mean_charges_e": {"Gd": 2.04, "Ni": 1.38, "O": -1.2}, "mean_basin_volumes_Å3": {"Gd": 16.7, "Ni": 8.6, "O": 12.3}}, "ground_state": {"method": "r²SCAN+U", "program": "our DFT code", "energy_above_hull_meV_per_atom": 192, "magnetic_order": "ferromagnetic"}, "notes_on_the_results": {"notes": ["The remaining notes are on the crystal's structure and ground state.", "Another structure of this formula, one built by analogy with a form of GdPd₂O₄, in space group P-1, lies 68 meV per atom below the crystal.", "The crystal comes out as a metal with its U, which suits insulators: a U favours moments, and an order of charges or orbitals that would open a gap can be missed."]}, "run_times": {"this_property": ["Our DFT code, r²SCAN+U single point with Bader charges (14 atoms, 8×8×8 k-mesh, spin-polarised): 59 s on 4 vCPUs (AMD EPYC)."]}}